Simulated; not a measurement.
{"formula": "Mg2ScCr3Se8", "space_group": "R-3m", "property": "magnetic ground state among collinear orders", "method": {"name": "r²SCAN", "program": "dft", "known_error": "On insulators without a U in our tests, it told rightly whether a magnet has a net moment or is an antiferromagnet in 124 of 135, missed measured ordered moments by 0.4 μB on average, and gave an order to 9 of 22 that really have none. Its competing phases and elements may have used one too. Put on one zero, their energies agreed within 0.13 meV per atom in nine of ten, but about one magnetic run in fifty ended in another state."}, "notes": ["The moments are spins alone, and a site's is that within a sphere whose radius is about 0.4 of its atom's shortest bond.", "A label such as Se1 counts that element's sites, in the structure's order."], "caution": "Some of these results are doubtful; see the notes after them.", "values": {"magnetic_order": "antiferromagnetic", "kind_of_order_is_decided_in_this_method": true, "net_moment_μB_per_formula_unit": 0.0, "site_moments_μB": {"Cr": [2.95, -2.95], "Se1": [0.1, -0.1], "Se2": [0.06, -0.06]}, "list_of_orders": [{"order": "the ground state's order (spins opposed in none of the Cr–Cr pairs at 3.83 Å and half at 6.64 Å)", "energy_meV_per_magnetic_atom": -2.3}, {"order": "parallel spins", "energy_meV_per_magnetic_atom": 0}, {"order": "spins opposed in 2/3 of the Cr–Cr pairs at 3.83 Å and 1/3 at 6.64 Å", "energy_meV_per_magnetic_atom": 28}, {"order": "spins opposed in 2/3 of the Cr–Cr pairs at 3.83 Å and half at 6.64 Å", "energy_meV_per_magnetic_atom": 29}]}, "structure": {"cell": {"a": 7.665, "c": 18.763}, "sites": [["Mg", "6c", 0, 0, 0.3758], ["Sc", "3a", 0, 0, 0], ["Cr", "9d", 0.5, 0, 0.5], ["Se", "6c", 0, 0, 0.2376], ["Se", "18h", 0.155, 0.845, 0.0915]], "relaxed_in": "r²SCAN", "starting_structure": "a calculated one, made by putting other elements into a structure from the Materials Project or the Crystallography Open Database and relaxing it with the learned potential PET-OMat"}, "ground_state": {"method": "r²SCAN", "program": "dft", "energy_above_hull_meV_per_atom": 21}, "notes_on_the_results": {"notes": ["By their coarse meshes of k-points, the list's energies can be several meV off.", "Spins are parallel out to 3.83 Å, and opposed in half of the Cr–Cr pairs at 6.64 Å and in half at 7.66 Å. The spins form alternating (001) layers, 6.3 Å apart.", "This is the lowest state found from seven collinear starts. The list's distances and energies, per Cr, are from rougher runs with fewer k-points, on the structure relaxed from parallel spins. With the full k-points, and relaxed only where that promised a gain, this state lies 2.4 meV per Cr below parallel spins. Relaxing this order promised next to no gain, so its structure is the one to which the parallel start relaxed. The list leaves out further states, from +35 up.", "Without a U, the gap in r²SCAN of a compound with moments on an open d shell can be several times too narrow."]}}